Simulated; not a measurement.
{"formula": "LaGaO3", "space_group": "R-3c", "property": "point defect", "of": {"defect": "Si on Ga's site"}, "method": {"name": "DD-RSH-CAM supercell at one k-point, with the atoms held where r²SCAN left them after a search in PBEsol, and corrected for its size", "program": "VASP 6.6.1, with our DFT code for the band gap and the permittivities, and pydefect 0.10.1 for the correction", "known_error": "Seventeen donors' levels were 0.19 eV from measured ones on average, but the six deeper than 0.1 eV were 0.4 off and the worst 1.7."}, "notes": ["Charges from +1 to −1 were calculated, in a supercell of 60 atoms whose images lie 9.5 Å apart. There, at one mean-value k-point, away from Γ, VASP relaxed nine defect structures with PBEsol, and then, with r²SCAN, the best at each charge that the defect held. A relaxation stops, often at its first step in the second functional, once it is predicted to gain under 4 meV more in the first or 8 meV in the second, and that gain is counted. One that runs out of steps may have up to 50 meV left. The size correction (after Kumagai and Oba) uses a static permittivity of 25 to 42 by axis.", "Only the nearest neighbours are listed, so longer bonds may be left out.", "In our tests on nine oxides of Zn, Cd or main-group metals, DD-RSH-CAM's gap was always wider than the measured one, by 0.7 eV on average. So this gap may be too wide, and levels may lie nearer one edge or both than is given.", "The remaining notes are on the crystal's structure and ground state.", "The gap in r²SCAN is typically 20 to 30% too narrow, by our tests."], "caution": "Some of these results are doubtful; see the notes after them.", "structure": {"cell": {"a": 5.531, "c": 13.351}, "sites": [["La", "6a", 0, 0, 0.25], ["Ga", "6b", 0, 0, 0], ["O", "18e", 0.4389, 0, 0.25]], "relaxed_in": "r²SCAN", "starting_structure": "a calculated one from the Materials Project"}, "values": {"host_band_gap_eV": 6.5, "stable_charges": null, "transition_levels": [{"charges": "+1/0", "above_valence_band_eV": null, "below_conduction_band_eV": null}]}, "ground_state": {"method": "r²SCAN", "program": "our DFT code", "energy_above_hull_meV_per_atom": 0, "magnetic_order": "none"}, "notes_on_the_results": {"notes": ["VASP then ran DD-RSH-CAM on three of the defect's structures and on the perfect cell, with the atoms held. Those are the states that were stable in r²SCAN or might become so, and the hybrid hasn't tested any other charge. The valence-band top is the perfect cell's highest level, moved by r²SCAN's step from its k-point to the true top, and the gap of 6.5 eV is DD-RSH-CAM's by our DFT code. DD-RSH-CAM's share of exact exchange falls from 100% at short range to 22% at long range, which is the inverse of the crystal's electronic permittivity, and is half way between at 0.3 Å.", "The study in r²SCAN has these doubts. At a charge of 0 the electron settles on La, whose empty 4f levels r²SCAN puts too low, so that charge's energy and levels aren't settled. The hybrid ran only on its structures, so a level beside a charge of 0 isn't settled here either.", "As the Fermi level rises through the gap, the defect's charge seems to go from +1 to 0. (+1/0) is shallow: no deeper state of its electron was found, and a hydrogen-like model with a calculated band mass of 0.49 free-electron masses binds it by under 0.01 eV. No negative state was found to be stable in the gap (but no starting structure put a second electron into the first one's distortion).", "Counting from the valence-band top, the study from r²SCAN's energies, in HSE06's gap of 5.5 eV, has (+1/0) at 5.37 eV. That puts (+1/0) 0.10 eV below HSE06's conduction-band bottom. That study's energy at a charge of 0 isn't plain r²SCAN's, whose self-interaction tends to spread a carrier. The trapped electron's energy is taken from its orbital, as calculated in the same structure without that carrier. Not all of that study's levels are settled.", "At a charge of +1, it has 6 O at 1.83 Å, where Ga had 6 O at 1.98 Å.", "Much of the conduction-band bottom lies on La, whose 4f levels r²SCAN misplaces, so the defect's levels are less sure than usual. At a charge of −1 the extra electrons spread widely from each of the search's usual starting structures that settled in PBEsol, whose conduction band lies too low. So four distorted starting structures were relaxed again at a k-point where that band lies 0.41 eV higher. The lowest structure that kept those electrons localised was relaxed in r²SCAN at the usual k-point, and kept them there too.", "Another form of this crystal is 1 meV per atom lower, so this one may be unstable to a distortion that this supercell can't hold."]}, "run_times": {"this_property": ["Our DFT code, r²SCAN DFPT permittivity and Born charges with their ground state (10 atoms, 80 k-points, further k-points of its own for the field's response): 11 s on 4 vCPUs (AMD EPYC 9R45).", "Our DFT code, RPA@r²SCAN dielectric matrix at one q-point with its ground state (10 atoms, 4 k-points, 1,058 empty bands, 150 eV screening cutoff): 8 s on 16 vCPUs (AMD EPYC).", "Our DFT code, DD-RSH-CAM single point (10 atoms, 50 k-points): 18 s on 16 vCPUs (AMD EPYC).", "Our DFT code, DD-RSH-CAM's screened stand-in single point with band energies (10 atoms, 50 k-points, bands at 1 k-point): 22 s on 16 vCPUs (AMD EPYC).", "Our DFT code, r²SCAN single point (10 atoms, 80 k-points): 5 s on 4 vCPUs (AMD EPYC).", "Our DFT code, HSE06 single point with band energies (10 atoms, 50 k-points, bands at 1 k-point): 29 s on 16 vCPUs (AMD EPYC).", "Our DFT code, r²SCAN single point with band energies (10 atoms, 243 k-points, bands at 4 k-points): 6 s on 4 vCPUs (AMD EPYC).", "Our DFT code, r²SCAN DFPT Γ-point phonons, permittivity and Born charges with their ground state (10 atoms, 80 k-points, further k-points of its own for the field's response): 20 s on 16 vCPUs (AMD EPYC).", "pydefect, finite-size charge corrections, 19 runs: 2 to 3 s each on 4 vCPUs, summing to 44 s.", "Its runs, timed or not, include those on the perfect crystal, and the semilocal search for the defect's structures."]}}